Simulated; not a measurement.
{"material": "amorphous Si₈₀Ti₂₀ oxide", "nominal_atomic_percent": {"O": 66.67, "Si": 26.67, "Ti": 6.67}, "how_its_cells_were_made": "The learned potential PET-MAD-S 1.6 cooled 6 melts of about 102 atoms (starting temperature 4100 to 4500 K) at 90 to 99 K/ps, with its pressure corrected to DFT's, to 45% of their starting temperature, and then to 300 K in a few ps. VASP, in r²SCAN+rVV10 without spin, then relaxed each glass's atoms and volume at 0 K. Springs kept the hot anions from pairing. So fast a quench leaves more disorder than a real glass has, and the composition may really crystallise or unmix.", "cells": 6, "density": {"method": "The volume that VASP's r²SCAN+rVV10 gave after the learned potential's quench.", "known_error": "It was 4% from the measured density (root mean square) in 45 oxide glasses and dense films.", "caution": "Some of these results are doubtful; see the notes after them.", "g_per_cm3": 2.43, "notes_on_the_results": {"caution": ["In cell 4, 9.5% of the volume lies over 2.2 Å from any atom, where another cell of this glass has 2%. Such holes can put the density, the conductivity and the dielectric constants far under a dense film's."]}}, "thermal_conductivity": {"method": "Calculated by the harmonic theory of Allen and Feldman, in r²SCAN+rVV10 without spin, by our plane-wave PAW DFT code. That relaxed each cell's atoms again at its volume, to 0.003 eV/Å, and found its force constants by perturbation theory, at 500 eV and Γ. They were interpolated to 4×4×4 wavevectors, with the long-ranged forces of the Born charges. A mode's diffusivity sums its couplings to the others by the heat flux, and we gave that sum's delta function a Gaussian's standard deviation of 1.4 to 1.5 meV, which is four spacings of the lower half of the modes. The modes have Bose–Einstein statistics, and the structure is frozen at every temperature. Anharmonicity, the long free paths of sound waves, any electrons' heat and a film's interfaces are left out.", "known_error": "It usually reads low, and it failed its check on films. For about 55 bulk oxide glasses at room temperature, it gave a median 0.8 of the measured value, and 0.65 to 1.1 for eight in ten. About a quarter of those were measured as diffusivities, which we multiplied by our own heat capacities. For 19 oxide and nitride films the median was 0.8 too, but that range was 0.5 to 1.6, and it predicted the changes between one laboratory's films no better than assuming none. In–Zn and In–Ga–Zn oxides read 0.45 to 0.75, and no oxide of Hf or Zr could be checked. Other temperatures are nearly unchecked, and the cold values can be much lower still, as Si₃N₄'s was at 100 K.", "numerical_tests": "In tests on three to fourteen oxide cells each, other k-points, a higher cutoff or HSE06 moved the value at 300 K by under 2%. Twice the atoms moved Al₂O₃'s by 2%, and SiO₂'s by −1 ± 8%. VASP's force constants, with our own sum, agreed within 3% in two cells.", "cautions": ["Some of these results are doubtful; see the notes after them."], "at_300_k_w_per_m_k": 0.915, "its_standard_error_over_the_cells": 0.02, "by_cell_at_300_k_w_per_m_k": {"1": 0.97, "2": 0.914, "3": 0.935, "4": 0.9, "5": 0.948, "6": 0.823}, "thermal_diffusivity_at_300_k_mm2_per_s": 0.525, "by_temperature_w_per_m_k": {"100 K": 0.474, "150 K": 0.647, "200 K": 0.765, "250 K": 0.85, "300 K": 0.915, "400 K": 1.0, "500 K": 1.06, "600 K": 1.1}, "notes_on_the_results": {"cautions": ["In cell 4, some interpolated modes away from Γ are imaginary, and are left out."]}}, "minimum_thermal_conductivity": {"method": "Cahill and Pohl's formula, for comparison, with the speeds of sound from Voigt's averages of VASP's r²SCAN+rVV10 elastic constants. For those a learned potential proposed how the ions follow a strain.", "known_error": "For about 75 oxides and nitrides, the value at 300 K was a median 1.0 times the measured one, and 0.7 to 1.6 for eight in ten. Such cells' Young's moduli average about a fifth under the measured ones, so the speeds are probably a tenth low.", "longitudinal_and_transverse_speeds_km_per_s": [5.46, 3.27], "at_300_k_w_per_m_k": 0.99, "at_high_temperature_w_per_m_k": 1.1}, "thermodynamics": {"method": "Our harmonic sums over the same r²SCAN+rVV10 modes of our DFT code, at constant volume.", "known_error": "They weren't checked against measurements. They leave out anharmonicity, expansion, the glass transition and the configurational entropy.", "heat_capacity_j_per_g_k": {"100 K": 0.264, "150 K": 0.409, "200 K": 0.531, "250 K": 0.632, "300 K": 0.717, "400 K": 0.844, "500 K": 0.93, "600 K": 0.988}, "vibrational_entropy_at_300_k_j_per_k_and_mole_of_atoms": 15.0, "zero_point_energy_mev_per_atom": 99.1}, "vibrations": {"method": "Our sums over the same harmonic r²SCAN+rVV10 modes and Allen–Feldman diffusivities of our DFT code, with the cells pooled. A participation ratio is 1 where all atoms share a mode's energy equally.", "known_error": "They weren't checked against measurements. In four cells of various glasses, VASP's wavenumbers agreed within about 5 cm⁻¹ (root mean square). So small a cell describes the lowest band poorly, and overstates a localised mode's participation ratio.", "columns": ["per cent of the modes", "their mean diffusivity in mm²/s", "per cent of the conductivity at 300 K", "their mean participation ratio at Γ", "per cent of the infrared intensity at Γ, by the Born charges of every cell"], "by_wavenumber_per_cm": {"0 to 100": [6.7, 0.938, 19.3, 0.49, 0.1], "100 to 200": [12.1, 0.806, 28.9, 0.51, 0.4], "200 to 300": [12.9, 0.594, 21.2, 0.47, 1.5], "300 to 400": [13.4, 0.402, 13.4, 0.47, 4.8], "400 to 500": [10.9, 0.288, 6.8, 0.43, 10.4], "500 to 600": [5.5, 0.304, 3.0, 0.39, 3.0], "600 to 700": [5.9, 0.304, 2.6, 0.31, 5.5], "700 to 800": [6.8, 0.24, 1.9, 0.26, 7.2], "800 to 900": [6.2, 0.144, 0.8, 0.18, 13.1], "900 to 1000": [4.5, 0.185, 0.6, 0.14, 19.6], "1000 to 1100": [7.2, 0.203, 0.7, 0.2, 22.5], "1100 to 1200": [5.9, 0.271, 0.6, 0.18, 10.2], "1200 to 1300": [1.9, 0.192, 0.1, 0.08, 1.8]}}, "dielectric_response": {"method": "Perturbation theory in r²SCAN+rVV10 by our DFT code, on a shifted 2×2×2 mesh, with the ions' part from the harmonic modes at Γ. One soft mode can dominate that part in a cell, so these are medians over every cell.", "known_error": "These weren't themselves checked against measurements. In 356 oxide cells both constants were a median 2% above those of a method in VASP, whose static constant erred by about 25% against measured oxides. That one was 1.6 to 1.8 times too high for five of nine films with much La or Zr, and only 0.4 to 0.6 of the four highest measured constants, those of Nb₂O₅, SrTa₂O₆, LaLuO₃ and a bismuth borate.", "electronic_dielectric_constant": 2.51, "static_dielectric_constant": 5.11, "mean_born_charges_e": {"O": -1.76, "Si": 3.43, "Ti": 3.92}}, "run_times": ["r²SCAN+rVV10 relaxation, perturbation theory with a field and Allen–Feldman sums in our DFT code, 6 runs (99 to 102 atoms): 405 to 845 s each on 16 vCPUs (AMD EPYC)."]}